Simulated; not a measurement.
{"title": "First ligand exchange, on hydroxylated monoclinic HfO₂(-111), with 2.3 terminal OH and 2.3 bridging OH per nm²: Ni(iPr-amd)₂ binds at O–H and loses iPr-amd as HiPr-amd", "sort": "first ligand exchange", "process": "Steps of this sort occur in a precursor's half-cycle of atomic layer deposition. These molecules and this surface are one of many combinations that were calculated for comparison, and need not be a working process.", "equation": "O–H* + Ni(iPr-amd)₂ → O–Ni(iPr-amd)* + HiPr-amd", "notation": "A star marks what is bound to the surface. iPr-amd is N,N'-diisopropylacetamidinato.", "surface": "hydroxylated monoclinic HfO₂(-111), with 2.3 terminal OH and 2.3 bridging OH per nm²", "molecules": ["Ni(iPr-amd)₂, bis(N,N'-diisopropylacetamidinato)nickel", "HiPr-amd, N,N'-diisopropylacetamidine"], "series": [{"series": "on several surfaces: Ni(iPr-amd)₂ binds at X–H and loses iPr-amd as HiPr-amd", "what_changes": "the surface", "here": "hydroxylated monoclinic HfO₂(-111), with 2.3 terminal OH and 2.3 bridging OH per nm²"}, {"series": "on hydroxylated monoclinic HfO₂(-111), with 2.3 terminal OH and 2.3 bridging OH per nm²: M(iPr-amd)₂ binds at O–H and loses iPr-amd as HiPr-amd", "what_changes": "the central atom M", "here": "Ni"}, {"series": "on hydroxylated monoclinic HfO₂(-111), with 2.3 terminal OH and 2.3 bridging OH per nm²: NiL₂ binds at O–H and loses L as HL", "what_changes": "the ligand L", "here": "iPr-amd"}], "method": {"slab": "The slab was cut from the bulk crystal, with 3 trilayers, of which the lowest is held. Water was split on it, at places that were sought with the learned potential PET-MAD and ranked in r²SCAN+rVV10. Its back has the same ending, which is held too. The cell has r²SCAN+rVV10's own lattice constants. A terminal OH can lean over to bridge two Hf at almost no change of energy, so an adsorbate can move it. On the like face of ZrO₂ every OH is bridging. For this record DFT relaxed all but the 45 held atoms of the slab's 126 (Hf₃₆H₁₂O₇₈), in a periodic cell of 11.87 by 12.09 Å at 114° (1.31 nm²) that is 30 Å high.", "dft": "Plane-wave PAW DFT in our DFT code, with a cutoff of 540 eV (around which the plane waves fade out), the Γ point alone, Gaussian smearing of 0.01 eV and a dipole correction. Each gas is one molecule in a box, at the same cutoff. Structures were converged on r²SCAN+rVV10's own forces, to 0.03 eV/Å unless a doubt says otherwise, by our optimiser, in which a learned potential only chooses the next point. Each energy is then a single point with a search for lower electronic states, magnetic ones included. The values in HSE06-D3(BJ), rev-vdW-DF2, RPBE and ωB97M-V are such single points on r²SCAN+rVV10's structures, and not those methods' own minima or saddles. RPBE has no dispersion term, so can put a state that dispersion binds, as it does a large adsorbed molecule, far too high.", "search": "Paths were searched with the potential PET-MAD (PET-MAD-S 1.6, learned from r²SCAN without spin), with D3(BJ) added. From 26 choices of reacting atoms it relaxed 309 poses with the bonds half made, tried to climb from 37 of them to saddles, and drove the bonds from 20 other starts, and found 46 paths, repeats included. The choices were of these sorts: at an OH bonded to one Hf, with that group's own hydrogen; at an OH bonded to two Hf, with that group's own hydrogen; at an OH bonded to two Hf, with the proton of a neighbour, an OH bonded to one Hf; at an OH bonded to one Hf, with the proton of a neighbour, an OH bonded to two Hf; at an O atom bonded to three Hf, with the proton of a neighbour, an OH bonded to two Hf; at an O atom bonded to three Hf, with the proton of a neighbour, an OH bonded to one Hf; at an OH bonded to one Hf, with that group's own hydrogen, from a start that also touches an O atom bonded to three Hf; at an OH bonded to two Hf, with that group's own hydrogen, from a start that also touches an OH bonded to one Hf; and 2 more. A second learned potential made 192 further searches for saddles and relaxed 200 poses of the adsorbed gas. 2 of the lowest paths were then tried in DFT. The record gives one that runs downhill from the gas if there is one, and otherwise the lowest, preferring those without side reactions. A lower path, or another reaction altogether, may exist. Any barrier between the gas and the path's start wasn't searched for in DFT.", "warnings": "The optimiser's points go through the program's interface for dynamics, which can warn of a trajectory's energy whenever the search jumps to an unrelated structure. A real change of electronic state at a given structure shows against its single point, and is then listed as a doubt."}, "known_errors": ["This sort of step missed our check against measurements. Against 4 measured apparent activation energies, of silanes with silica's OH and of water with Al–CH₃, with zero-point terms added, r²SCAN+rVV10 was off by 0.27 eV on average (31% of their mean size), and too low in 2. On the same structures the error was 0.26 eV (30%) in HSE06-D3(BJ), 0.28 eV (33%) in rev-vdW-DF2, 0.48 eV (56%) in RPBE. Of 5 differences over 0.3 eV between those cases, r²SCAN+rVV10 had the right sign in 3, and was off by 0.45 eV (55%) on average. One reference was measured in supercritical CO₂, and one is our slope through two measured rates. No barrier of a metal precursor, or on a nitride, was checked. As a rough test of energies, one molecule's ligand exchanges in r²SCAN+rVV10 released this share of a whole cycle's measured heat, which includes the film's condensation: 72% for Al₂O₃.", "In 97 random steps of this kind, searched with one potential, a second search with twice the tries found a path more than 0.1 eV lower, or one with no barrier, in 16, where barriers averaged 0.9 eV. Three slower ones hadn't ended, and neither search can find a mechanism that wasn't among its routes.", "On our structures, mostly of non-metals, VASP's single points repeated 133 of r²SCAN+rVV10's barriers to 0.008 eV on average (1% of their mean size), and 159 reaction energies to 0.012 eV (1%). A finer k-mesh moved such values by under 0.01 eV on average (under 1%), and by 0.17 eV at most.", "Energies are electronic ones, extrapolated to no smearing, with no zero-point, thermal or entropy terms and no spin–orbit coupling. They hold for this slab and coverage, and the slab's size wasn't varied for this case."], "doubts": ["Some of these results are doubtful; see the notes after them."], "reacting_bonds": {"site_and_mechanism": "at an OH bonded to one Hf, with the proton of a neighbour, an OH bonded to two Hf", "bonds_to_form": ["H118–N158", "Ni127–O121"], "bonds_to_break": ["O115–H118"], "bonds_free_to_break_or_stay": ["Ni127–N158", "Ni127–N161"]}, "outcome": "No saddle was found, and the barrier is unknown. The path that ran downhill began 0.11 eV above the reactants apart, and the way there wasn't calculated.", "values": [{"quantity": "barrier", "definition": "No saddle was found, in r²SCAN+rVV10. The other methods didn't test that.", "eV": null}, {"quantity": "adsorption energy", "definition": "The energy of the adsorbed complex less that of the reactants apart. It's negative where the gas binds, before it reacts. Only places near the reacting sites were searched.", "eV": {"r²SCAN+rVV10": -1.99, "HSE06-D3(BJ)": -2.14, "rev-vdW-DF2": -1.32, "RPBE": 1.75, "ωB97M-V": -2.28}, "agreement": "The slab's 4 methods with dispersion agree on the sign, and span 0.96 eV, or 48% of r²SCAN+rVV10's value. RPBE, without dispersion, has the opposite sign to r²SCAN+rVV10."}, {"quantity": "reaction energy", "definition": "The energy of the products apart less that of the reactants apart. It's negative where the step releases energy. The surface after was relaxed from this path's end, and may not be in its lowest form.", "eV": {"r²SCAN+rVV10": -1.25, "HSE06-D3(BJ)": -1.31, "rev-vdW-DF2": -0.96, "RPBE": 0.28, "ωB97M-V": -1.31}, "agreement": "The slab's 4 methods with dispersion agree on the sign, and span 0.35 eV, or 28% of r²SCAN+rVV10's value. RPBE, without dispersion, has the opposite sign to r²SCAN+rVV10."}, {"quantity": "reaction energy to the lowest product found", "definition": "The same equation's energy, to the lowest product of a separate search over sites and conformers, which a learned potential proposed and DFT relaxed. No path to that product was calculated. This case's series take this value. Its route or site, before it relaxed: at an OH bonded to two Hf, with that group's own hydrogen, from a start that also touches an O atom bonded to three Hf. In it O95 is bonded to Ni127, Hf97, Hf101 and Hf108; O115 is bonded to Hf92, Ni127 and Hf108; Ni127 is bonded to O121, O115, N158, O95 and N161. It's the lower of the two in r²SCAN+rVV10, but in RPBE the product of the plain reaction energy lies lower.", "eV": {"r²SCAN+rVV10": -1.4, "HSE06-D3(BJ)": -1.44, "rev-vdW-DF2": -0.94, "RPBE": 0.5, "ωB97M-V": -1.48}, "agreement": "The slab's 4 methods with dispersion agree on the sign, and span 0.54 eV, or 39% of r²SCAN+rVV10's value. RPBE, without dispersion, has the opposite sign to r²SCAN+rVV10."}, {"quantity": "reaction energy before anything leaves", "definition": "The energy of the path's end less that of the reactants apart.", "eV": {"r²SCAN+rVV10": -1.91, "HSE06-D3(BJ)": -1.88, "rev-vdW-DF2": -2.02, "RPBE": 1.13, "ωB97M-V": -1.93}, "agreement": "The slab's 4 methods with dispersion agree on the sign, and span 0.14 eV, or 7% of r²SCAN+rVV10's value. RPBE, without dispersion, has the opposite sign to r²SCAN+rVV10."}, {"quantity": "desorption energy of what leaves", "definition": "The energy of the products apart less that of the path's end. It includes the surface's relaxation afterwards, and no barrier to it was searched for.", "eV": {"r²SCAN+rVV10": 0.65, "HSE06-D3(BJ)": 0.57, "rev-vdW-DF2": 1.05, "RPBE": -0.85, "ωB97M-V": 0.61}, "agreement": "The slab's 4 methods with dispersion agree on the sign, and span 0.48 eV, or 74% of r²SCAN+rVV10's value. RPBE, without dispersion, has the opposite sign to r²SCAN+rVV10."}], "notes": ["DFT's first path began at +0.11 eV from the reactants apart in r²SCAN+rVV10, had no saddle, and left the barrier unknown. It then tried the proposed paths that have saddles. That gave a path whose saddles and end reach -1.97 eV, and whose last energy, with any further reactions, is -1.40 eV. It was less sound or not clearly better, so this record gives the first. The first's last energy is -1.25 eV.", "HSE06-D3(BJ)'s values are less sure, since the program warned of the adsorbed complex (dispersion reference change)."], "states": {"about": "All of these are r²SCAN+rVV10's, unless a key names another method. An atom's number is its place in the cell, and a bonded neighbour is any atom within about 1.3 times the sum of the covalent radii, which at a saddle can be a mere contact. Energies count from the surface before the step, with any arriving gas far away. Stiff vibrations are the harmonic ones above 1300 cm⁻¹, of the atoms around the reacting bonds alone. Atoms' moments are Hirshfeld's. A slab's gap and edges are those of the whole thin slab at its k-points, surface states and underside included, so they aren't the material's own. Where a molecule has no bound empty level, its LUMO is a state of its box. The dipole is the whole cell's, and is positive where its positive end is on top.", "in_order": [{"state": "the surface before the step", "is": "a minimum", "lengths_Å": {"O115–H118": 0.99}, "stiff_vibrations_per_cm": [3172, 3842], "bonded_neighbours_Å": {"O115": "H118 0.99, Hf108 2.12, Hf92 2.17", "H118": "O115 0.99", "O121": "H124 0.96, Hf97 2.03"}, "bader_charges_e": {"O115": -1.32, "H118": 0.63, "O121": -1.25}, "gap_eV": {"r²SCAN+rVV10": 4.86, "HSE06-D3(BJ)": 5.98}, "band_edges_from_the_vacuum_eV": {"r²SCAN+rVV10": {"highest_filled": -7.01, "lowest_empty": -2.15}, "HSE06-D3(BJ)": {"highest_filled": -7.74, "lowest_empty": -1.76}}, "dipole_e_Å": 0.01}, {"state": "the arriving gas", "is": "a molecule of NiC₁₆H₃₄N₄", "lengths_Å": {"Ni127–N158": 1.97, "Ni127–N161": 2.01}, "stiff_vibrations_per_cm": [1322, 1331, 1462, 1533, 2939, 2955], "bonded_neighbours_Å": {"Ni127": "N158 1.97, N131 1.97, N134 2.01, N161 2.01", "N158": "C159 1.34, C156 1.45, Ni127 1.97", "N161": "C159 1.32, C162 1.44, Ni127 2.01"}, "bader_charges_e": {"Ni127": 1.12, "N158": -1.28, "N161": -1.3}, "moments_muB": {"molecule": 2.0, "Ni127": 1.64}, "homo_lumo_gap_eV": {"r²SCAN+rVV10": 1.86, "HSE06-D3(BJ)": 3.65}}, {"state": "the adsorbed complex", "is": "a minimum off the path, the lowest that was found with the gas whole, which may lie at another site", "energy_eV": -1.99, "lengths_Å": {"Ni127–N158": 2.08, "Ni127–N161": 2.09, "N134–Hf108": 2.43, "Ni127–O121": 2.03}, "bonded_neighbours_Å": {"Hf108": "O95 2.07, O82 2.10, O115 2.15, O110 2.18, O87 2.21, O113 2.23, N134 2.43", "O121": "H124 0.96, Ni127 2.03, Hf97 2.09", "Ni127": "N131 2.00, N158 2.08, N161 2.09, O121 2.03", "N134": "C132 1.39, C135 1.49, Hf108 2.43", "N158": "C159 1.33, C156 1.46, Ni127 2.08", "N161": "C159 1.33, C162 1.46, Ni127 2.09"}, "bader_charges_e": {"Hf108": 2.73, "O121": -1.24, "Ni127": 1.19, "N134": -1.23, "N158": -1.29, "N161": -1.27, "sum over the atoms from the gas": 0.01}, "moments_muB": {"cell": 2.0, "Ni127": 1.65}, "gap_eV": {"r²SCAN+rVV10": 1.86, "HSE06-D3(BJ)": 3.67}, "dipole_e_Å": 0.59, "other_bonds_since_the_reactants": "Hf108–N134 formed"}, {"state": "the path's start", "is": "no minimum, but the point from which DFT's free relaxation began, as the potential's search placed it", "energy_eV": 0.11, "lengths_Å": {"H118–N158": 3.94, "Ni127–O121": 4.04, "O115–H118": 0.99, "Ni127–N158": 2.71, "Ni127–N161": 1.83}}, {"state": "the path's end", "is": "a minimum", "energy_eV": -1.91, "lengths_Å": {"H118–N158": 1.02, "Ni127–O121": 1.91, "O115–H118": 2.07, "Ni127–N158": 2.99, "Ni127–N161": 1.92}, "bonded_neighbours_Å": {"O115": "Hf108 1.99, Hf92 2.00", "H118": "N158 1.02", "O121": "H124 0.97, Ni127 1.91, Hf97 2.14", "Ni127": "N131 1.88, N161 1.92, N134 1.92, O121 1.91, C132 2.34", "N158": "H118 1.02, C159 1.35, C156 1.47", "N161": "C159 1.31, C162 1.48, Ni127 1.92"}, "bader_charges_e": {"O115": -1.28, "H118": 0.46, "O121": -1.23, "Ni127": 1.0, "N158": -1.23, "N161": -1.22}, "gap_eV": {"r²SCAN+rVV10": 1.97, "HSE06-D3(BJ)": 4.06}, "dipole_e_Å": 0.86}, {"state": "the surface after the step", "is": "a minimum", "lengths_Å": {"Ni127–O121": 1.93}, "stiff_vibrations_per_cm": [3737], "bonded_neighbours_Å": {"O115": "Ni127 1.89, Hf92 1.99, Hf108 2.07", "O121": "H124 0.97, Ni127 1.93, Hf97 2.16", "Ni127": "O115 1.89, O121 1.93, N134 1.96, N131 2.07"}, "bader_charges_e": {"O115": -1.27, "O121": -1.26, "Ni127": 1.16}, "moments_muB": {"cell": 2.0, "Ni127": 1.61, "N131": 0.12}, "gap_eV": {"r²SCAN+rVV10": 2.54, "HSE06-D3(BJ)": 4.24}, "band_edges_from_the_vacuum_eV": {"r²SCAN+rVV10": {"highest_filled": -4.99, "lowest_empty": -2.44}, "HSE06-D3(BJ)": {"highest_filled": -5.78, "lowest_empty": -1.54}}, "dipole_e_Å": 0.77, "other_bonds_since_the_reactants": "Hf108–N131 and O115–Ni127 formed"}, {"state": "the leaving gas", "is": "a molecule of C₈H₁₈N₂", "lengths_Å": {"H118–N158": 1.01}, "stiff_vibrations_per_cm": [1349, 1367, 1512, 1672, 2943, 3052, 3607], "bonded_neighbours_Å": {"H118": "N158 1.01", "N158": "H118 1.01, C159 1.37, C156 1.46", "N161": "C159 1.28, C162 1.45"}, "bader_charges_e": {"H118": 0.38, "N158": -1.21, "N161": -1.26}, "homo_lumo_gap_eV": {"r²SCAN+rVV10": 4.92, "HSE06-D3(BJ)": 5.2}}]}, "structures": {"about": "Positions in Å of the reacting groups and the atoms that hold them, with the vacuum along +z. The slab is periodic in its plane, so two bonded atoms may be printed a cell apart. The minima and saddles are r²SCAN+rVV10's.", "the path's start": "Hf92 7.73 5.36 14.52; Hf97 8.25 9.28 14.84; Hf108 5.01 7.14 15.05; O115 6.68 6.38 16.11; H118 7.19 7.12 16.54; O121 7.96 8.70 16.76; H124 8.70 8.63 17.37; Ni127 7.74 8.25 20.76; C128 5.82 11.80 20.65; C129 5.53 10.42 20.07; C130 4.04 10.18 19.84; N131 6.18 9.37 20.84; C132 5.96 9.04 22.10; C133 4.80 9.43 22.97; N134 6.96 8.26 22.52; C135 6.81 7.23 23.53; C136 8.19 6.69 23.89; C137 5.88 6.12 23.06; H138 5.37 11.93 21.63; H139 5.43 12.59 20.01; H140 6.90 11.95 20.75; H141 6.01 10.37 19.08; H142 3.63 10.94 19.17; H143 3.87 9.20 19.40; H144 3.47 10.24 20.77; H145 5.09 9.40 24.03; H146 4.44 10.42 22.74; H147 3.97 8.73 22.83; H148 6.38 7.69 24.44; H149 8.11 5.91 24.65; H150 8.65 6.26 22.99; H151 8.84 7.48 24.26; H152 6.26 5.72 22.12; H153 5.82 5.31 23.79; H154 4.87 6.49 22.89; C155 6.43 4.06 19.40; C156 7.87 4.24 19.88; C157 8.09 3.44 21.17; N158 8.11 5.66 20.08; C159 9.30 6.14 20.19; C160 10.58 5.33 20.13; N161 9.37 7.49 20.42; C162 10.65 8.13 20.74; C163 11.35 8.66 19.49; C164 10.39 9.29 21.71; H165 6.21 3.00 19.23; H166 5.74 4.44 20.15; H167 6.27 4.61 18.47; H168 8.54 3.83 19.11; H169 9.11 3.53 21.54; H170 7.41 3.80 21.95; H171 7.88 2.38 21.02; H172 11.36 5.84 19.56; H173 10.97 5.17 21.14; H174 10.41 4.35 19.69; H175 11.32 7.42 21.24; H176 12.30 9.12 19.75; H177 10.72 9.41 19.00; H178 11.54 7.87 18.76; H179 9.73 10.02 21.25; H180 9.92 8.94 22.62; H181 11.33 9.79 21.96", "the path's end": "Hf92 7.68 5.43 14.60; Hf97 8.24 9.31 14.81; Hf108 5.07 7.12 15.09; O115 6.63 6.32 16.04; H118 7.25 6.07 18.00; O121 8.32 8.97 16.92; H124 9.27 8.82 16.91; Ni127 7.92 8.39 18.69; C128 5.87 11.94 18.58; C129 5.62 10.45 18.33; C130 4.16 10.05 18.53; N131 6.55 9.62 19.07; C132 6.44 9.19 20.32; C133 5.46 9.67 21.35; N134 7.38 8.27 20.53; C135 7.34 7.39 21.68; C136 8.69 6.74 21.94; C137 6.25 6.33 21.55; H138 5.65 12.20 19.62; H139 5.23 12.53 17.92; H140 6.90 12.20 18.35; H141 5.89 10.25 17.28; H142 3.54 10.42 17.72; H143 4.06 8.96 18.53; H144 3.76 10.44 19.47; H145 5.90 9.62 22.34; H146 5.17 10.70 21.15; H147 4.56 9.06 21.35; H148 7.11 8.01 22.56; H149 8.66 6.19 22.88; H150 8.94 6.04 21.15; H151 9.48 7.49 22.01; H152 6.43 5.74 20.65; H153 6.24 5.66 22.41; H154 5.26 6.79 21.46; C155 5.89 4.02 18.10; C156 7.39 4.01 18.37; C157 7.65 3.16 19.62; N158 7.85 5.40 18.49; C159 9.12 5.83 18.66; C160 10.19 4.80 18.86; N161 9.35 7.11 18.71; C162 10.71 7.57 19.10; C163 11.71 7.53 17.96; C164 10.64 8.99 19.65; H165 5.57 3.00 17.89; H166 5.35 4.38 18.98; H167 5.66 4.67 17.26; H168 7.89 3.53 17.52; H169 8.70 3.02 19.86; H170 7.16 3.62 20.49; H171 7.21 2.18 19.46; H172 11.15 5.13 18.49; H173 10.31 4.56 19.92; H174 9.93 3.87 18.35; H175 11.06 6.92 19.91; H176 12.73 7.72 18.33; H177 11.50 8.32 17.23; H178 11.76 6.57 17.45; H179 10.33 9.69 18.88; H180 9.94 9.07 20.48; H181 11.63 9.29 19.99"}, "notes_on_the_results": {"doubts": ["The total spin changes between the path's start and the path's end. The crossing between the spin states wasn't calculated, and may lie higher or slow the step.", "The total spin changes between the path's end and the products apart. The crossing between the spin states wasn't calculated, and may lie higher or slow the step.", "The products apart have unpaired spins, which the path's end lacks, and the stretch on which those unpair wasn't calculated.", "In the adsorbed complex the molecule comes within 2.4 Å of its periodic image, so the values are those of a crowded layer.", "The single point of the path's start, whose energy is the one used, lies 0.15 eV below the run that made its structure, so the two are probably in different electronic states."]}, "run_times": ["search for the step's paths with the learned potential PET-MAD and D3(BJ) (181 atoms): 9,173 s on 16 vCPUs (Intel Xeon).", "first guesses at the step's saddles with the learned potential PET-MAD and D3(BJ) (181 atoms): 1,478 s on 16 vCPUs (AMD EPYC).", "searches for saddles and their ends with a learned potential, and not DFT, 3 runs (181 atoms): 40 to 298 s each on one shared H100.", "turning groups about their bonds, with no energies: 5 s on 4 vCPUs (AMD EPYC).", "relaxations with a learned potential, and not DFT, 2 runs (153 to 181 atoms): 53 to 59 s each on one shared H100.", "checks of the proposed structures with the learned potential PET-MAD and D3(BJ), 2 runs (181 atoms): 274 to 1,042 s each on 8 vCPUs (AMD EPYC).", "r²SCAN+rVV10 relaxation in our DFT code, with the learned potential PET-MAD choosing the steps, 18 runs (126 to 181 atoms): 46 to 2,048 s each on 16 vCPUs (AMD EPYC, Intel Xeon).", "r²SCAN+rVV10 single point in our DFT code, with a search for lower electronic states, 19 runs (126 to 181 atoms): 105 to 1,635 s each on 16 vCPUs (AMD EPYC, AMD EPYC 9755, Intel Xeon, Intel Xeon 6975P-C).", "r²SCAN+rVV10 relaxation of a molecule in our DFT code, with the learned potential PET-MAD choosing the steps (55 atoms): 195 s on 16 vCPUs (AMD EPYC).", "r²SCAN+rVV10 single point of a molecule in our DFT code, with a search for lower electronic states (55 atoms): 67 s on 16 vCPUs (AMD EPYC).", "r²SCAN+rVV10 search for saddles and their ends in our DFT code, with the learned potential PET-MAD choosing the steps, 3 runs (181 atoms): 9,722 to 26,295 s each on 16 vCPUs (Intel Xeon).", "search for the lowest product with the learned potential PET-MAD and D3(BJ) (181 atoms): 1,072 s on 16 vCPUs (AMD EPYC).", "r²SCAN+rVV10 relaxation of a molecule in our DFT code, with the learned potential PET-MAD choosing the steps, 3 runs (28 atoms): 48 to 153 s each on 8 vCPUs (AMD EPYC, Intel Xeon).", "r²SCAN+rVV10 single point of a molecule in our DFT code, with a search for lower electronic states, 3 runs (28 atoms): 44 to 152 s each on 8 vCPUs (AMD EPYC, Intel Xeon).", "rev-vdW-DF2 single point in our DFT code, with a search for lower electronic states, 2 runs (126 to 153 atoms): 72 to 195 s each on 16 vCPUs (AMD EPYC, Intel Xeon 6975P-C).", "RPBE single point in our DFT code, with a search for lower electronic states, 2 runs (126 to 153 atoms): 60 to 172 s each on 16 vCPUs (AMD EPYC, Intel Xeon 6975P-C).", "HSE06-D3(BJ) single point in our DFT code, with a search for lower electronic states (153 atoms): 32 s on one H100.", "ωB97M-V single point in our DFT code, with a search for lower electronic states (153 atoms): 83 s on one H100.", "rev-vdW-DF2 single point of a molecule in our DFT code, with a search for lower electronic states (55 atoms): 66 s on 16 vCPUs (Intel Xeon).", "RPBE single point of a molecule in our DFT code, with a search for lower electronic states (55 atoms): 56 s on 16 vCPUs (AMD EPYC).", "HSE06-D3(BJ) single point of a molecule in our DFT code, with a search for lower electronic states, 3 runs (28 to 55 atoms): 11 to 15 s each on one H100.", "ωB97M-V single point of a molecule in our DFT code, with a search for lower electronic states, 3 runs (28 to 55 atoms): 18 to 37 s each on one H100.", "rev-vdW-DF2 single point of a molecule in our DFT code, with a search for lower electronic states, 2 runs (28 atoms): 44 to 53 s each on 8 vCPUs (AMD EPYC 9755, Intel Xeon).", "RPBE single point of a molecule in our DFT code, with a search for lower electronic states, 2 runs (28 atoms): 22 to 24 s each on 8 vCPUs (AMD EPYC, Intel Xeon).", "HSE06-D3(BJ) single point in our DFT code, with a search for lower electronic states (126 atoms): 18 s on one H200.", "ωB97M-V single point in our DFT code, with a search for lower electronic states (126 atoms): 56 s on one H200.", "rev-vdW-DF2 single points on 3 structures in our DFT code, with a search for lower electronic states, 2 runs (181 atoms): 698 to 727 s each on 16 vCPUs (AMD EPYC 9755, Intel Xeon).", "RPBE single points on 3 structures in our DFT code, with a search for lower electronic states, 2 runs (181 atoms): 413 to 520 s each on 16 vCPUs (Intel Xeon, Intel Xeon 6975P-C).", "HSE06-D3(BJ) single points on 3 structures in our DFT code, with a search for lower electronic states, 2 runs (181 atoms): 141 to 154 s each on one H100.", "ωB97M-V single points on 3 structures in our DFT code, with a search for lower electronic states, 2 runs (181 atoms): 257 to 317 s each on one H100.", "r²SCAN+rVV10 force constants by finite differences in our DFT code, 7 runs (55 to 181 atoms): 457 to 4,770 s each on 16 vCPUs (AMD EPYC, Intel Xeon, Intel Xeon 6975P-C).", "r²SCAN+rVV10 force constants by finite differences in our DFT code, 2 runs (28 atoms): 412 to 664 s each on 8 vCPUs (AMD EPYC, Intel Xeon)."]}